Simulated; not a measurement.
{"formula": "RbSbSeO6", "space_group": "P312", "property": "Mössbauer parameters", "of": {"nucleus": "121Sb"}, "method": {"name": "r²SCAN", "program": "dft", "known_error": "In our tests its isomer shifts missed 16 measured ones by 0.5 mm/s on average, and its quadrupole couplings missed 83 measured ones of various elements, three of them Sb's, by 10% in the median."}, "notes": ["The parameters are for atoms at rest. Velocities are for the γ ray of 37.13 keV. The coupling is eQVzz, for the ground level's tabulated quadrupole moment Q of −543 mb (Stone, IAEA, INDC(NDS)-0833, 2021).", "The isomer shift is against InSb, from the density at the nucleus by a straight line that is fitted to the measured shifts of 16 sites. In our tests that line put InSb itself at +0.47 mm/s, and not at zero. How well it ranks similar crystals hasn't been tested.", "Spin–orbit coupling is left out, which can move the gradients at and beside Sb. In our tests it moved some heavy elements' by next to nothing, and Bi's in Bi₂Se₃ by over half.", "The remaining notes are on the crystal's structure and ground state.", "The gap in r²SCAN is typically 20 to 30% too narrow, by our tests."], "structure": {"cell": {"a": 5.065, "c": 6.396}, "sites": [["Rb", "1a", 0, 0, 0], ["Sb", "1d", "1/3", "2/3", 0.5], ["Se", "1f", "2/3", "1/3", 0.5], ["O", "6l", 0.3941, 0.0267, 0.3343]], "relaxed_in": "r²SCAN", "starting_structure": "a calculated one from the Alexandria database"}, "values": {"sites": {"Sb": {"isomer_shift_mm_per_s": 7.56, "quadrupole_coupling_mm_per_s": -2.75, "Vzz_1e21_V_per_m2": 6.28, "asymmetry": 0, "Vzz_axis": "along c"}}}, "ground_state": {"method": "r²SCAN", "program": "dft", "energy_above_hull_meV_per_atom": 64, "magnetic_order": "none"}, "notes_on_the_results": {"notes": ["By Löwdin's projections, Sb's valence shell holds 1.01 s and 1.74 p electrons, of which the p orbital along the axis of Vzz holds 0.57 electrons, and the two across it 0.59 each on average. These counts move charge from anions to cations, so they compare only between sites with like neighbours, and to about 0.03 electron. In our tests an imbalance of under 0.2 electron followed the gradient poorly. In a few test crystals an s electron was worth about −19 mm/s of shift, and a p electron +1."]}, "run_times": {"this_property": ["r²SCAN single point with electric field gradients (9 atoms, 294 k-points): 18 s on 4 vCPUs (Intel Xeon).", "r²SCAN single point (9 atoms, 294 k-points): 23 s on 4 vCPUs (Intel Xeon).", "Together these used 2.7 vCPU-minutes."]}}